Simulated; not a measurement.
{"formula": "Sr2GdCu2RuO8", "space_group": "P4/mbm", "property": "magnetic moments under pressure", "method": {"name": "r²SCAN, from cells of slightly less and more volume with the shape and atoms relaxed, at 0 K", "program": "dft", "known_error": "In our tests of r²SCAN on three strongly magnetic metals, the net moment's fall with pressure was within 12% of the measured one in two of them, but three times too small in YFe₂, and in 29 crystals whose d ln m/d ln V was 1 or more, another meta-GGA found no magnetic order in half, and typically differed by a factor of two in the rest."}, "notes": ["The remaining notes are on the crystal's structure and ground state.", "r²SCAN binds monovalent Cu in oxides too weakly against divalent Cu and the metal, by about 0.1 eV for each Cu atom in our test against measurement. So it makes Cu₂O unstable against CuO and Cu, though the real one is stable.", "Without a U, r²SCAN can turn an insulating oxide or halide with moments into a metal.", "r²SCAN can give a metal moments that are too large, or that the real one lacks, and can choose the wrong order."], "caution": "The crystal's structure or ground state is in some doubt; see the notes after the results.", "structure": {"cell": {"a": 5.413, "c": 11.578}, "sites": [["Sr", "4f", 0, 0.5, 0.1917], ["Gd", "2c", 0, 0.5, 0.5], ["Cu", "4e", 0, 0, 0.3577], ["Ru", "2a", 0, 0, 0], ["O", "4e", 0, 0, 0.1667], ["O", "4g", 0.1848, 0.6848, 0], ["O", "8k", 0.2506, 0.7506, 0.3719]], "relaxed_in": "r²SCAN", "starting_structure": "a calculated one from the Materials Project"}, "values": {"log_moment_slope_with_log_volume": 0.1, "hydrostatic_bulk_modulus_GPa": 145}, "measured": ["Measured on GdSr2RuCu2O8 (tetragonal Gd-1212, P4/mmm): bulk modulus 147 GPa (powder, 298 K, Birch-Murnaghan fit to 32 GPa, B0' = 8.5, synchrotron XRD).", "Measured on GdSr2RuCu2O8 (tetragonal, P4/mmm): bulk modulus 147 GPa (powder, Birch-Murnaghan fit to 32 GPa, with pressure derivative 8.5, synchrotron XRD)."], "ground_state": {"method": "r²SCAN", "program": "dft", "energy_above_hull_meV_per_atom": 6, "magnetic_order": "ferrimagnetic", "kind_of_order_is_decided_in_this_method": false}, "notes_on_the_results": {"notes": ["With 2% less and more volume (steps of 0.02 in ln V), and the shape and atoms relaxed, in the same magnetic order, the pressure changes by +3.03 and −2.75 GPa, which is a bulk modulus of 145 GPa. Each 1% of volume changes a by 0.25% and c by 0.50%.", "The integral of the spin density's size, which is 0.80 μB per atom, changes by −0.22% when squeezed and by +0.20% when stretched, so d ln m/d ln V is 0.10. The net moment changes by −0.002 and +0.003 μB per formula unit.", "The remaining notes are on the crystal's structure and ground state.", "Learned potentials relaxed some other structures of this formula and put them higher, and DFT didn't calculate them, so one may still be lower.", "The magnetic order is undecided, since the lowest states are too close to rank with confidence.", "The ground state leaves out spin–orbit coupling, which is strong on Ru, and can change or remove the moments, and with them the order and any gap."]}, "run_times": {"this_property": ["r²SCAN relaxation in a fixed cell, 6 runs (28 atoms, 294 k-points, spin-polarised): from 2.4 min (3 steps) to 4.7 min (5 steps) on 16 vCPUs (AMD EPYC), summing to 22 min."]}}